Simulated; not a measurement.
{"formula": "Na2Ni(CO3)2", "space_group": "R-3", "property": "refractive index and optical absorption", "method": {"name": "r²SCAN+U by independent particles, moved to HSE06's gap, without excitons, local fields, phonons or spin–orbit coupling", "program": "dft", "known_error": "We have no test on magnets, and in our tests on 54 other crystals with direct gaps over 1.2 eV, it missed the refractive index measured below the gap by 3% on average."}, "notes": ["In a magnet one shift for all transitions is crude, and those within an ion's own shell, which colour many such crystals, are missing.", "The onsets share the error of HSE06's gap. In our tests on 44 magnetic insulators of 3d metals, HSE06 missed the measured gap, mostly an edge of absorption, by 0.7 eV on average, and was usually too wide.", "The remaining notes are on the crystal's structure and ground state.", "In our tests on oxides of divalent Mn or Ni, the gap in r²SCAN with a U was mostly too narrow, by up to 1.8 eV.", "r²SCAN+U can choose the wrong magnetic order, or give one to a crystal that really has none."], "caution": "Some of these results are doubtful; see the notes after them.", "values": {"refractive_index_at_long_wavelengths": 1.65, "electronic_permittivity": 2.72, "refractive_index_at_589_nm": 1.67, "refractive_index_at_589_nm_by_polarisation": {"across c": 1.73, "along c": 1.53}, "birefringence_at_long_wavelengths": 0.187, "birefringence_at_589_nm": 0.199, "abbe_number": 52, "onset_of_direct_absorption_at_1_per_μm_eV": 5.43, "onset_above_band_gap_eV": 0.29, "onset_of_direct_absorption_at_10_per_μm_eV": 5.92, "direct_absorption_at_589_nm_per_μm": 0, "efficiency_of_an_ideal_solar_cell_0.5_μm_thick_by_direct_absorption_percent": 0.0}, "structure": {"cell": {"a": 4.895, "c": 16.17}, "sites": [["Na", "6c", 0, 0, 0.1931], ["Ni", "3a", 0, 0, 0], ["C", "6c", 0, 0, 0.408], ["O", "18f", 0.0458, 0.4381, 0.2566]], "relaxed_in": "r²SCAN+U (U = 2.4 eV on Ni)", "starting_structure": "a calculated one from the Alexandria database"}, "ground_state": {"method": "r²SCAN+U", "program": "dft", "energy_above_hull_meV_per_atom": 6, "magnetic_order": "antiferromagnetic"}, "notes_on_the_results": {"notes": ["Every transition is moved up by 1.32 eV, which makes the least direct gap 5.17 eV, as in HSE06. That is also its band gap, to within 0.02 eV.", "The transition across r²SCAN+U's least direct gap is forbidden or nearly so: its Kane energy 2|p|²/m is under 0.01 eV. No transition at that point up to 3.0 eV higher has a mean Kane energy of 1 eV.", "Some polarisation reaches 1 per μm at 5.40 eV, and at 5.56 eV all of them do, a spread of 0.16 eV. By axis, it is first reached at 5.47 eV across c and 5.41 eV along c.", "Up to 12 eV, the mean ε₂, smoothed by 0.1 eV, has a peak of 2.8 at 8.9 eV.", "The order of its spins splits polarisations that the given structure makes alike, so the spread of the onsets is unsure, and the birefringence may owe something to that order."]}, "run_times": {"this_property": ["HSE06 single point with band energies (22 atoms, 24 k-points, bands at 4 k-points, spin-polarised): 49 s on 16 vCPUs (Intel Xeon).", "r²SCAN+U single point with independent-particle optics (22 atoms, 216 k-points, 145 bands, k·p interpolation between the k-points, spin-polarised): 95 s on 16 vCPUs (Intel Xeon).", "r²SCAN+U single point with independent-particle optics (22 atoms, 216 k-points, 1 k-point for the optics, 44 empty bands, spin-polarised): 93 s on 16 vCPUs (Intel Xeon).", "Together these used 63 vCPU-minutes."]}}